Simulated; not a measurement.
{"formula": "Ba2SnS3F2", "space_group": "Pnma", "property": "Seebeck coefficient against doping and temperature", "of": {"carriers": "holes"}, "method": {"name": "Boltzmann equation at a constant relaxation time, on r²SCAN's bands with spin–orbit coupling", "program": "The DFT code and BoltzTraP2 26.3.1", "known_error": "In our only tests with gaps over 1 eV in r²SCAN, on three oxides and TiCoSb, whose gaps reach 2.2 eV, it fell short of all 14 measured coefficients, typically by a third. Our checks add no k-points between the lines that a note describes, so a value can occasionally be off by several times what they show, above all where many bands cross near an edge, as in a supercell."}, "notes": ["Each mass is that of one parabolic band with as many holes and the same conductivity or Seebeck coefficient.", "While one sign of carrier conducts, the coefficient depends on how the relaxation time changes with energy, and not on its length. The second set of values has scattering in proportion to the density of states, which in doped crystals missed measurements by more, nearly always falling short, and sometimes had the wrong sign.", "Doping only moves the Fermi level in the static crystal's bands, which is crude at 10²¹ per cm³. Phonon drag and polarons are left out, and whether the crystal can be so doped or so heated isn't calculated.", "The remaining notes are on the crystal's structure and ground state.", "The gap in r²SCAN is typically 20 to 30% too narrow, by our tests."], "caution": "Some of these results are doubtful; see the notes after them.", "structure": {"cell": {"a": 6.255, "b": 19.333, "c": 6.361}, "sites": [["Ba", "8d", 0.247, 0.076, -0.0025], ["Sn", "4c", 0.3431, 0.25, 0.5838], ["S", "4c", 0.2368, 0.25, 0.9584], ["S", "8d", 0.2568, 0.6373, -0.0159], ["F", "8d", 0.0009, 0.4993, 0.2528]], "relaxed_in": "r²SCAN", "starting_structure": "a measured one from the Crystallography Open Database"}, "values": {"net_doping_per_cm3": [1e+18, 1e+19, 1e+20, 1e+21], "seebeck_coefficient_microvolt_per_K": {"300 K": [606, 410, 227, 79], "600 K": [715, 517, 322, 144], "900 K": [774, 576, 379, 191]}, "seebeck_coefficient_with_scattering_by_density_of_states_microvolt_per_K": {"300 K": [516, 320, 145, 34], "600 K": [634, 436, 243, 73], "900 K": [698, 500, 304, 118]}, "seebeck_coefficient_by_axis_microvolt_per_K": {"a": {"300 K": [613, 417, 236, 88], "600 K": [723, 524, 329, 146], "900 K": [776, 577, 380, 189]}, "b": {"300 K": [null, null, null, null], "600 K": [null, null, null, 105], "900 K": [733, 535, 338, null]}, "c": {"300 K": [604, 407, 222, 72], "600 K": [710, 512, 317, 142], "900 K": [774, 576, 379, 193]}}, "conductivity_over_relaxation_time_1e18_per_ohm_m_s": {"300 K": [0.014, 0.14, 1.3, 11], "600 K": [0.01, 0.1, 1.0, 8.3], "900 K": [0.0074, 0.074, 0.73, 6.3]}, "conductivity_over_relaxation_time_by_axis_1e18_per_ohm_m_s": {"a": {"300 K": [0.019, 0.19, 1.8, 17], "600 K": [0.015, 0.15, 1.5, 13], "900 K": [0.011, 0.11, 1.1, 9.4]}, "b": {"300 K": [null, null, null, null], "600 K": [null, null, null, 0.37], "900 K": [0.00037, 0.0037, 0.036, null]}, "c": {"300 K": [0.023, 0.22, 2.1, 16], "600 K": [0.016, 0.16, 1.5, 12], "900 K": [0.011, 0.11, 1.1, 9.3]}}, "fermi_level_below_the_valence_band_top_eV": {"300 K": [-0.11, -0.05, 0.01, 0.12], "600 K": [-0.3, -0.18, -0.06, 0.09], "900 K": [-0.52, -0.34, -0.16, 0.03]}, "conductivity_mass_in_electron_masses": {"300 K": [2.0, 2.0, 2.1, 2.6], "600 K": [2.7, 2.7, 2.8, 3.4], "900 K": [3.8, 3.8, 3.9, 4.4]}, "seebeck_mass_in_electron_masses": {"300 K": [2.4, 2.4, 2.6, 2.8], "600 K": [2.8, 2.8, 2.8, 2.9], "900 K": [2.9, 2.9, 2.9, 2.9]}, "highest_power_factor_over_relaxation_time_1e10_W_per_m_K2_s": {"300 K": 9.1, "600 K": 18, "900 K": 23}, "doping_at_that_power_factor_per_cm3": {"300 K": 4e+20, "600 K": 7e+20, "900 K": 1e+21}, "seebeck_coefficient_at_that_power_factor_microvolt_per_K": {"300 K": 134, "600 K": 168, "900 K": 191}, "gap_of_these_bands_eV": 2.75}, "ground_state": {"method": "r²SCAN", "program": "dft", "energy_above_hull_meV_per_atom": 0, "magnetic_order": "none"}, "notes_on_the_results": {"notes": ["The bands have a gap of 2.75 eV, against a gap of 2.79 eV without spin–orbit coupling.", "The sums count the calculated bands' states within 1.2 eV of the band edges, with BoltzTraP2's limit on the Fermi function's argument (fd._FD_XMAX) set to 60. For the second set, our script finds the mean squared velocity at each energy in bins of 0.005 meV, on up to eight randomly shifted k-meshes.", "BoltzTraP2 interpolated the bands from 369 k-points that symmetry leaves distinct, and misses further points near the edges by about 2 meV. The crystal's lattice planes lie up to 19.3 Å apart, so each k-point near a band edge was put on a line of 16 across the zone, at right angles to those planes. As a check, the sums were repeated with lines of half as many, and with a Fourier series that is smoother from one line to the next, each time with other random shifts. That changes the given tables of Seebeck coefficients and conductivities by 5% or less, with a coefficient's size taken as at least 86 μV/K and at most 500. Any that it changes by over 5%, or doesn't give, is null, as is an axis's coefficient wherever its conductivity is. So is any mass or power factor that rests on one, or itself changes by over 10%, or whose best doping isn't settled.", "The values without an axis are for grains of all orientations side by side. It can conduct under 5% as well along b as it does at best, so the coefficient there is of little use.", "The highest power factor is sought among the dopings of 10¹⁷ to 10²¹ per cm³ that give the coefficient the carriers' own sign, and leave the Fermi level within 0.5 eV of the gap. At 900 K it is still rising at one of those limits."]}, "run_times": {"this_property": ["r²SCAN+SOC single point with band energies, 3 runs (32 atoms, 12 k-points): from 22 s (bands at 4 k-points) to 98 s (bands at 57 k-points) on 16 vCPUs (AMD EPYC), summing to 2.7 min.", "r²SCAN+SOC single point with band energies, 3 runs (32 atoms, 12 k-points): from 2.9 min (bands at 107 k-points) to 6.3 min (bands at 106 k-points) on 16 vCPUs (Intel Xeon), summing to 15 min.", "BoltzTraP2, band interpolation and Boltzmann transport, 3 runs (32 atoms, 24 bands): from 13 s (205 irreducible k-points) to 35 s (369 irreducible k-points) on 4 vCPUs (AMD EPYC), summing to 76 s.", "Together these used 4.9 vCPU-hours."]}}